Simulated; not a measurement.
{"formula": "SbSeI", "space_group": "Pnma", "property": "the optical frequencies, with the atoms that move in each", "method": {"name": "lattice dynamics at Γ, starting from the crystal as relaxed in r²SCAN+rVV10", "program": "our DFT code", "run_in": "r²SCAN+rVV10", "as_run": ["Our DFT code calculated the vibrations at Γ from displacements in r²SCAN+rVV10, for the relaxed crystal."], "in_general": "The harmonic frequencies at the zone centre of the primitive cell are calculated in the ground state's own method and magnetic order, for a metal or an insulator. They leave out the longitudinal shift, anharmonicity and the rest of the zone, so they can't show that a crystal is stable. Against 15 or more crystals' measurements, r²SCAN's and HSE06's highest frequency was typically 2 or 3% off, more if soft. Our DFT code gives the force constants, or VASP the forces on displaced atoms, from which our own scripts take them. The scripts impose the crystal's symmetry and the acoustic sum rule, and find the modes."}, "notes": ["Our DFT code calculated the vibrations at Γ from displacements in r²SCAN+rVV10, for the relaxed crystal."], "values": {"lowest_optical_vibration_at_Γ_in_cm⁻¹": 25, "highest_vibration_at_Γ_without_the_longitudinal_shift_in_cm⁻¹": 219}, "structure": {"cell": {"a": 8.835, "b": 4.141, "c": 10.497}, "sites": [["Sb", "4c", 0.1154, 0.25, 0.1293], ["Se", "4c", 0.3357, 0.25, 0.4537], ["I", "4c", 0.015, 0.25, 0.6741]], "relaxed_in": "r²SCAN+rVV10", "starting_structure": "a measured one from the Crystallography Open Database"}, "notes_on_the_results": {"notes": ["Optical vibrations at Γ in cm⁻¹, each with the element that has the largest share of its kinetic energy: 25 (69% Sb), 32 (47% I), 40 (62% I), 40 (54% Sb), 45 (66% I), 47 (97% Sb), 48 (56% Sb), 52 (92% Sb), 53 (77% I), 60 (93% I), 63 (69% I), 67 (66% I), 72 (96% I), 72 (56% I), 75 (93% I), 98 (44% Sb), 100 (54% I), 105 (49% Sb), 106 (58% I), 117 (37% Sb), 126 (79% Se), 126 (44% Se), 126 (76% Se), 137 (97% Se), 139 (96% Se), 170 (63% Se), 177 (63% Se), 181 (58% Se), 183 (51% Sb), 211 (71% Se), 215 (71% Se), 217 (58% Se), 219 (60% Se). In a polar crystal these are the transverse frequencies.", "Each element's frequency in cm⁻¹, if one of its atoms moved in every primitive cell, all in step, with the other atoms held, as a root mean square over sites and directions: Sb 115, Se 152 and I 73. The root mean square of all the frequencies at Γ, with the three acoustic ones as zero, is 118 cm⁻¹."]}, "run_times": {"this_calculation": ["Our DFT code, r²SCAN+rVV10 finite-difference Γ-point phonons with their ground state (12 atoms, 40 k-points): 3.9 min on 16 vCPUs (AMD EPYC)."]}}